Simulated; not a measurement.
{"formula": "LaTe", "space_group": "Fm-3m", "property": "relaxed structure and ground state", "method": {"name": "PBE0", "program": "dft", "in_general": "The crystal is relaxed with density functional theory in a plane-wave PAW code, using PBE0, a hybrid functional with a quarter of exact exchange, with spin. DFT starts from a learned potential's guess (PET-MAD or PET-OMat) where that lies near the starting structure, and from the starting structure too where the guess goes far. A few collinear magnetic orders are tried wherever a moment survives, and the relaxation keeps the starting symmetry unless such an order lowers it. All this is at 0 K, for perfectly ordered crystals, without zero-point energy, spin–orbit coupling, a Hubbard U or long-range dispersion forces. Here r²SCAN relaxes each crystal first and searches its magnetic orders. PBE0 then relaxes it again on a coarser k-mesh, and its energy is corrected to the usual mesh by the change that r²SCAN shows between the two. In HSE06, where we tested it, that leaves an error of about 2 meV per atom in an insulator, and up to 20 in a metal. Where both functionals give a crystal no moments and a gap of over 0.15 eV, and r²SCAN shows that the coarser mesh displaces its structure, that is corrected in the same way."}, "notes": ["PBE0 began from r²SCAN's result, and ran on a coarser k-mesh. Its energy is corrected to the usual mesh by the change that r²SCAN shows between the two, which in a metal leaves it uncertain by 5 to 20 meV per atom."], "values": {"volume_Å3_per_atom": 33.62, "density_g_per_cm3": 6.58, "formation_energy_eV_per_atom": -1.821, "band_gap_eV": 0.0, "magnetic_order": "none"}, "structure": {"cell": {"a": 6.455}, "sites": [["La", "4a", 0, 0, 0], ["Te", "4b", 0.5, 0.5, 0.5]], "relaxed_in": "PBE0", "starting_structure": "a measured one from the Crystallography Open Database", "before_relaxation": {"space_group": "Fm-3m", "cell": {"a": 6.436}, "sites": [["La", "4a", 0, 0, 0], ["Te", "4b", 0.5, 0.5, 0.5]]}}, "measured": ["Measured at an unlisted temperature: a = 6.436 Å (Ramsey et al., Inorganic Chemistry 4, 1154, 1965; COD 4344351). The relaxed volume is 0.9% larger."], "notes_on_the_results": {"notes": ["Relaxed LaTe: space group Fm-3m, 2 atoms in the primitive cell, 33.62 Å³ per atom, 6.58 g/cm³", "Neighbours: La has 6 Te at 3.23 Å [LaTe₆ octahedron]. Te has 6 La at 3.23 Å.", "Formation energy: −1.821 eV per atom, from double hcp La (space group P6_3/mmc) and trigonal Te (space group P3_121).", "Magnetism: no moments. No lower state with moments came from a search in r²SCAN. PBE0 wasn't started with opposed spins, with which it often opens a gap in a salt whose d levels are partly filled. So such a state may lie lower.", "r²SCAN had relaxed the crystal to 34.24 Å³ per atom.", "Band gap (PBE0): none, so it is a metal."]}, "run_times": {"this_calculation": ["r²SCAN single point, 10 runs: from 3 s (2 atoms, 9×9×9 k-mesh) to 8 s (4 atoms, 512 k-points, spin-polarised, light settings) on 4 vCPUs (Intel Xeon), summing to 47 s.", "r²SCAN relaxation, 3 runs (2 atoms, 4 steps): from 8 s (11×11×11 k-mesh, spin-polarised) to 9 s (15×15×15 k-mesh) on 4 vCPUs (Intel Xeon), summing to 25 s.", "r²SCAN+U single point, 9 runs: from 4 s (2 atoms, 5×5×5 k-mesh, spin-polarised) to 12 s (4 atoms, 512 k-points, spin-polarised, light settings) on 4 vCPUs (Intel Xeon), summing to 65 s.", "PBE0 relaxation (2 atoms, 9×9×9 k-mesh, 4 steps): 89 s on 16 vCPUs (AMD EPYC).", "Together these used 33 vCPU-minutes."]}}